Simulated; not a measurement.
{"formula": "CaCoF5", "space_group": "C2/m", "property": "electric field gradients and quadrupole couplings", "method": {"name": "r²SCAN+U (U = 2.3 eV on Co)", "program": "dft", "known_error": "In our tests on 74 crystals, none a known magnet or with a U, 83 quadrupole couplings lay typically 10% from the measured ones, but small ones can be far off, and in four salts with nearly degenerate d orbitals Fe's Mössbauer splittings were mostly 1.6 to 3 times too large."}, "notes": ["The gradients are for atoms at rest. Vzz is the tensor's principal value of largest size. A coupling is the size of eQVzz/h, for the isotope's tabulated quadrupole moment Q (Stone, IAEA, INDC(NDS)-0833, 2021). A site's number counts its element's sites in the structure's order.", "The gradients are those of the magnetic state, whose order, uneven filling of the orbitals or slight distortion can give a site a gradient or an asymmetry that the structure's symmetry forbids. Where it makes a site's atoms differ, the largest is given. An NQR line leaves out the hyperfine field of that order, which would split it.", "The remaining notes are on the crystal's structure and ground state.", "In our tests on five chlorides and bromides, the gap in r²SCAN with a U was up to 1.5 eV too narrow. We have tested no fluoride, whose gap may be several eV too narrow.", "r²SCAN+U can choose the wrong magnetic order, or give one to a crystal that really has none."], "caution": "The crystal's structure or ground state is in some doubt; see the notes after the results.", "values": {"sites": {"Ca": {"Vzz_1e21_V_per_m2": 3.99, "asymmetry": 0.06, "isotope": "43Ca", "quadrupole_coupling_size_MHz": 3.93, "highest_NQR_line_MHz": 0.843}, "Co": {"Vzz_1e21_V_per_m2": 18.1, "asymmetry": 0.03, "Vzz_axis": "towards a neighbouring F", "isotope": "59Co", "quadrupole_coupling_size_MHz": 184, "highest_NQR_line_MHz": 39.4}, "F1": {"Vzz_1e21_V_per_m2": 13.4, "asymmetry": 0.04}, "F2": {"Vzz_1e21_V_per_m2": 9.13, "asymmetry": 0.04}, "F3": {"Vzz_1e21_V_per_m2": 6.39, "asymmetry": 0.47}}}, "structure": {"cell": {"a": 10.341, "b": 3.854, "c": 6.508, "beta": 128.37}, "sites": [["Ca", "2a", 0, 0, 0], ["Co", "2d", 0, 0.5, 0.5], ["F", "2c", 0, 0, 0.5], ["F", "4i", 0.2735, 0, 0.289], ["F", "4i", 0.4896, 0, 0.1899]], "relaxed_in": "r²SCAN+U (U = 2.3 eV on Co)", "starting_structure": "a calculated one from the Open Quantum Materials Database"}, "ground_state": {"method": "r²SCAN+U", "program": "dft", "energy_above_hull_meV_per_atom": 23, "magnetic_order": "antiferromagnetic"}, "notes_on_the_results": {"notes": ["By Löwdin's projections, Co's d orbitals hold 6.69 electrons, and dxy + dx²−y² − (dxz + dyz)/2 − dz² is +0.77, with z along the axis of Vzz. These counts move charge from anions to cations, so they compare only between sites with like neighbours, and to about 0.03 electron. A positive imbalance makes Vzz more positive, but uneven p orbitals, which aren't counted, often outweigh it.", "The remaining notes are on the crystal's structure and ground state.", "The crystal's relaxation began in space group P-1 with 7 atoms in the primitive cell, and ended within 0.03 Å of the higher symmetry of space group C2/m.", "The crystal lies 23 meV per atom above another structure of this formula, one from OQMD in space group C2/c.", "The electrons with a U may settle in several states, and this is the lowest that a search found in this cell."]}, "run_times": {"this_property": ["r²SCAN+U single point with electric field gradients (14 atoms, 225 k-points, spin-polarised): 35 s on 16 vCPUs (AMD EPYC).", "r²SCAN+U single point (14 atoms, 225 k-points, spin-polarised): 46 s on 16 vCPUs (AMD EPYC).", "Together these used 22 vCPU-minutes."]}}